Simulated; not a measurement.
{"material": "amorphous Sb₂₈Ge₂₁Si₆Te₄₅", "family": "selector and phase-change alloys", "design": {"base": "Te", "second": "Ge", "second_percent": 21, "third": "Sb", "third_percent": 28, "fourth": "Si", "fourth_percent": 6}, "nominal_atomic_percent": {"Ge": 21.0, "Sb": 28.0, "Si": 6.0, "Te": 45.0}, "method": "One cell of this glass, which learned potentials quenched from the melt and DFT then relaxed. One cell's values scatter about the glass's. The melts were cooled under a load, which was chosen to bring six trial glasses near their measured densities. So fast a quench leaves more disorder than a real glass has, and the composition may really crystallise or unmix. VASP then calculated the cells in r²SCAN+rVV10 at one k-point, without spin. A cell counts as relaxed if no force is over 0.15 eV/Å. A learned potential proposes how the ions follow a strain or a field, and directions in which it slides are pinned. That can leave one cell's modulus a fifth too high. The moduli are Voigt's averages, an upper bound. Neighbours are counted within 0.4 Å of the sum of their covalent radii but not across four-membered rings, and their means are over the atoms. The mean bond length averages each kind of bond's median. The formation energy is from the elements' crystals and molecules, whose runs had their own cutoff and k-meshes, with no correction. The electrons' responses are plain r²SCAN's. The spectrum is of independent electrons on a finer mesh, with the empty bands raised by HSE06's shift. Tauc's line is fitted where α is 100,000 to 400,000 per cm. The index is at 1550 nm, from that spectrum alone. The index leaves out the defects' absorption, below the Tauc gap or under 0.25 eV in r²SCAN. A nearly gapless cell's index can be a fifth from the others'.", "check_against_measurements": {"summary": "Against measurements on chalcogenide films and glasses, this method's mean error, and its root-mean-square error in a change, were: density 3% low and 4% (32 cases, and 1 with no value); Young's modulus 14% low and 20% (32 cases); index 7% high and 11% (18 cases); dielectric constant κ 4% high and 24% (8 cases, and 2 with no value); Tauc gap 22% low and 29% (27 cases). Over amorphous materials of all sorts, they were 1% high and 2% for 50 bond lengths, and 1% high and 13% for 53 coordination numbers. Between like materials the Tauc gap did no better than predicting no change. There were too few cases to judge dielectric constant κ. No formation energy or thermal conductivity was compared.", "properties": {"density": {"bar": "met", "least_change_taken_as_resolved": "10%"}, "Young's modulus": {"bar": "missed, with an error in a change of 20%, against a bar of 13% and 44% for predicting no change", "least_change_taken_as_resolved": "22%"}, "refractive index": {"bar": "missed, with an error in a change of 11%, against a bar of 3.5% and 22% for predicting no change", "least_change_taken_as_resolved": "13%"}, "mean bond length": {"bar": "missed, with an error in a change of 2.7% among films, against a bar of 2% and 22% for predicting no change", "least_change_taken_as_resolved": "4%"}, "mean coordination number": {"bar": "missed, with an error in a change of 13% (15% among films), against a bar of 10% and 69% for predicting no change", "least_change_taken_as_resolved": "17%"}}, "failed": {"Tauc gap, between like materials": "an error in a change of 29%, against a bar of 9% and 24% for predicting no change"}}, "atoms_in_the_cell": {"Ge": 21, "Sb": 28, "Si": 6, "Te": 45}, "density_g_per_cm3": 5.564, "youngs_modulus_gpa": 25.725, "mean_coordination": 2.88, "mean_bond_length_angstrom": 2.743, "formation_energy_ev_per_atom": 0.052, "static_dielectric_constant": 28.486, "refractive_index": 4.819, "tauc_gap_ev": 0.665, "bulk_modulus_gpa": 20.439, "shear_modulus_gpa": 9.969, "electronic_dielectric_constant": 17.622, "hse06_gap_between_levels_at_gamma_ev": 0.807, "failures": [], "structure_from_the_learned_potential": {"cubic_cell_side_angstrom": 14.643, "positions_angstrom": {"Ge": [[0.362, 9.081, 13.722], [6.788, 4.607, 2.919], [5.687, 4.109, 12.943], [3.677, 11.134, 12.47], [7.99, 11.3, 1.873], [9.952, 10.317, 7.009], [14.01, 14.183, 7.114], [13.646, 13.515, 3.242], [9.192, 13.829, 8.122], [4.465, 3.579, 10.594], [8.062, 7.814, 7.501], [2.133, 11.775, 10.497], [12.484, 6.332, 13.013], [9.712, 0.385, 3.574], [0.472, 6.275, 4.787], [11.832, 0.647, 10.184], [6.772, 8.741, 14.16], [13.64, 2.383, 10.218], [13.425, 6.723, 10.69], [2.008, 9.174, 6.734], [8.07, 4.648, 13.519]], "Sb": [[4.352, 4.347, 1.865], [10.37, 10.79, 3.115], [1.21, 14.449, 4.731], [10.695, 8.023, 14.074], [7.706, 13.259, 10.431], [0.68, 12.432, 1.393], [6.943, 2.496, 4.525], [13.956, 2.419, 12.945], [0.555, 9.967, 2.943], [1.391, 3.152, 1.517], [12.051, 3.753, 1.641], [1.679, 2.594, 6.311], [8.07, 10.104, 8.951], [7.23, 3.741, 7.087], [9.434, 8.384, 5.241], [2.824, 0.906, 0.367], [8.711, 13.786, 13.063], [4.073, 2.808, 4.332], [4.059, 7.363, 11.286], [1.4, 4.371, 13.534], [11.592, 6.732, 6.242], [0.703, 11.393, 7.43], [3.071, 9.534, 4.304], [5.667, 11.3, 7.715], [13.06, 11.772, 11.83], [5.958, 6.327, 6.695], [10.229, 12.497, 5.483], [2.978, 4.966, 7.535]], "Si": [[12.014, 4.05, 13.621], [4.635, 0.005, 11.731], [11.489, 8.006, 9.877], [7.659, 12.679, 5.083], [8.519, 4.556, 1.253], [11.323, 2.804, 7.148]], "Te": [[9.779, 6.35, 8.879], [11.561, 14.332, 12.674], [3.982, 13.489, 9.614], [13.604, 11.158, 4.967], [13.212, 10.924, 0.054], [10.519, 9.686, 11.472], [6.729, 14.235, 6.813], [0.145, 9.048, 11.101], [13.795, 1.296, 1.35], [14.468, 6.599, 0.102], [6.731, 1.28, 11.135], [4.044, 8.905, 8.353], [3.678, 0.232, 3.278], [5.023, 13.113, 13.699], [11.097, 13.353, 1.848], [2.793, 9.667, 14.514], [8.629, 6.961, 12.463], [2.078, 4.93, 10.204], [4.694, 2.574, 7.937], [12.257, 13.056, 8.926], [2.81, 6.683, 3.747], [12.341, 1.062, 5.652], [12.306, 9.437, 7.917], [14.273, 3.832, 4.809], [10.143, 4.224, 5.427], [7.327, 13.759, 2.759], [5.582, 10.293, 1.605], [0.717, 13.411, 12.066], [9.66, 2.197, 1.357], [6.152, 5.891, 10.13], [9.961, 3.196, 12.404], [13.032, 7.4, 3.78], [0.603, 7.042, 7.311], [0.798, 1.106, 8.794], [8.873, 11.112, 14.059], [6.43, 10.483, 5.079], [9.698, 1.771, 8.904], [4.774, 6.447, 14.025], [2.854, 12.486, 5.978], [5.462, 2.17, 0.392], [10.216, 6.258, 1.923], [6.64, 6.937, 3.963], [5.814, 9.701, 11.776], [2.749, 1.656, 12.062], [12.81, 4.26, 8.617]]}}, "structure_relaxed_by_dft": {"cubic_cell_side_angstrom": 14.792, "positions_angstrom": {"Ge": [[0.236, 9.079, 14.05], [6.887, 4.604, 2.963], [5.623, 4.285, 13.192], [3.764, 11.271, 12.489], [8.089, 11.494, 1.865], [10.074, 10.429, 7.062], [14.246, 14.302, 7.308], [13.919, 13.784, 3.339], [9.325, 13.923, 8.219], [4.559, 3.67, 10.706], [8.194, 7.937, 7.554], [2.194, 11.813, 10.528], [12.511, 6.321, 13.099], [9.778, 0.529, 3.557], [0.363, 6.373, 4.784], [11.957, 0.615, 10.294], [6.908, 8.905, 14.389], [13.727, 2.416, 10.312], [13.586, 6.831, 10.85], [2.108, 9.191, 6.788], [8.065, 4.66, 13.717]], "Sb": [[4.397, 4.31, 1.975], [10.534, 11.076, 3.099], [1.337, 14.506, 4.875], [10.783, 8.087, 14.159], [7.793, 13.419, 10.519], [0.818, 12.619, 1.544], [7.048, 2.574, 4.696], [13.957, 2.413, 13.019], [0.617, 10.11, 2.963], [1.446, 2.915, 1.461], [12.204, 3.89, 1.485], [1.685, 2.761, 6.446], [8.188, 10.25, 9.023], [7.295, 3.858, 7.223], [9.558, 8.497, 5.273], [2.989, 0.793, 0.229], [8.769, 14.002, 13.171], [4.156, 2.864, 4.486], [4.148, 7.526, 11.605], [1.182, 4.364, 13.768], [11.679, 6.784, 6.29], [0.819, 11.454, 7.426], [3.139, 9.531, 4.292], [5.719, 11.378, 7.788], [13.221, 11.819, 12.034], [6.025, 6.456, 6.715], [10.376, 12.661, 5.546], [3.038, 5.08, 7.653]], "Si": [[11.94, 4.021, 13.607], [4.648, 0.006, 11.67], [11.583, 8.029, 9.981], [7.789, 12.832, 5.13], [8.611, 4.472, 1.285], [11.492, 2.799, 7.22]], "Te": [[9.839, 6.411, 8.963], [11.622, 14.565, 12.809], [3.949, 13.618, 9.567], [13.892, 11.279, 5.07], [13.437, 11.283, 0.104], [10.597, 9.689, 11.591], [6.864, 14.322, 6.964], [0.033, 9.261, 11.328], [13.93, 1.22, 1.325], [14.189, 6.106, 0.393], [6.761, 1.259, 11.042], [4.107, 8.978, 8.478], [3.704, 0.321, 3.396], [5.19, 13.253, 13.598], [11.209, 13.579, 1.904], [2.774, 9.846, 14.449], [8.667, 6.975, 12.659], [2.163, 4.981, 10.347], [4.744, 2.675, 8.027], [12.444, 13.176, 9.059], [2.588, 6.794, 3.528], [12.612, 1.055, 5.768], [12.413, 9.484, 8.02], [14.423, 3.893, 4.828], [10.255, 4.22, 5.5], [7.425, 13.943, 2.814], [5.671, 10.493, 1.599], [0.74, 13.487, 12.068], [9.647, 2.104, 1.27], [6.14, 5.989, 10.311], [9.848, 3.117, 12.5], [13.037, 7.559, 3.855], [0.591, 7.112, 7.322], [0.816, 1.208, 8.928], [8.969, 11.351, 14.169], [6.553, 10.637, 5.115], [9.852, 1.72, 8.965], [4.921, 6.707, 14.338], [3.005, 12.48, 5.945], [5.534, 2.167, 0.422], [10.303, 6.237, 1.876], [6.798, 6.967, 4.0], [5.942, 9.811, 11.913], [2.774, 1.615, 12.235], [12.907, 4.317, 8.734]]}}, "run_times": ["melt and quench on a learned NEP in LAMMPS, and an anneal on PET-MAD-S 1.6, 6 runs (100 atoms): 966 to 2,487 s each on 4 vCPUs (AMD EPYC).", "r²SCAN+rVV10 relaxation in VASP, 6 runs (100 atoms): 796 to 1,933 s each on 16 vCPUs (AMD EPYC, Intel Xeon).", "r²SCAN response to a field in VASP, 4 runs (100 atoms): 1,498 to 3,443 s each on 16 vCPUs (AMD EPYC, Intel Xeon).", "r²SCAN+rVV10 force constants in VASP, 4 runs (100 atoms): 756 to 1,443 s each on 16 vCPUs (AMD EPYC).", "r²SCAN+rVV10 elastic constants in VASP, 6 runs (100 atoms): 696 to 1,516 s each on 16 vCPUs (AMD EPYC, Intel Xeon).", "HSE06 levels in VASP, 4 runs (100 atoms): 198 to 275 s each on 16 vCPUs (AMD EPYC, Intel Xeon).", "r²SCAN optical spectrum in VASP, 4 runs (100 atoms): 653 to 797 s each on 16 vCPUs (AMD EPYC)."]}